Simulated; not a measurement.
{"formula": "ZrNiBi", "space_group": "F-43m", "property": "relaxed structure and formation energy", "method": {"name": "r²SCAN", "program": "dft", "known_error": "On compounds other than oxides and halides in our tests, it missed measured formation enthalpies by 0.06 eV per atom and volumes by 1.6% on average. Its competing phases and elements may have used one too. Put on one zero, their energies agreed within 0.13 meV per atom in nine of ten, but about one magnetic run in fifty ended in another state."}, "notes": ["A learned potential took the relaxation's first steps, and DFT finished it. No distortion of lower symmetry was looked for, except any that an order of spins or orbitals brings, so the crystal may be unstable against one.", "The values with spin–orbit coupling rest on a further run, with no atom moved. All the others leave it out. In our tests on four compounds of Pb, formation energies lay 0.12 eV per atom below measured enthalpies on average without the coupling, and 0.03 below with it.", "The hull is built from a list of measured and predicted phases of these elements, in the same method. Most of those were relaxed by a learned potential and then loosely by DFT, which in a few left the potential's cell as it was.", "In our tests the cohesive energies of 22 transition metals missed by 0.4 eV per atom on average, and a compound carries its elements' errors in proportion.", "Without spin–orbit coupling, which lowers free atoms of Tl, Pb, Bi and Po, the cohesive energy is too high.", "The states at the Fermi level are averaged over about 0.1 eV.", "The formation energy is relative to ω-Zr (lower in r²SCAN than its usual form), ferromagnetic fcc Ni and rhombohedral Bi.", "A real form can lie above another if it is made at high pressure or temperature. DFT can also misrank two forms, as r²SCAN puts rutile above anatase, and hcp Co above bcc."], "structure": {"cell": {"a": 6.24}, "sites": [["Zr", "4a", 0, 0, 0], ["Ni", "4c", 0.25, 0.25, 0.25], ["Bi", "4b", 0.5, 0.5, 0.5]], "relaxed_in": "r²SCAN", "before_relaxation": {"source": "a calculated one from the Materials Project", "space_group": "F-43m", "cell": {"a": 6.292}, "sites": [["Zr", "4a", 0, 0, 0], ["Ni", "4c", 0.25, 0.25, 0.25], ["Bi", "4b", 0.5, 0.5, 0.5]]}}, "values": {"formation_energy_eV_per_atom": -0.371, "energy_above_hull_meV_per_atom": 88, "cohesive_energy_eV_per_atom": 4.58, "band_gap_eV": 0.0, "states_at_fermi_level_per_eV_per_atom": 0.65, "unenhanced_sommerfeld_coefficient_mJ_per_K2_per_mol_of_atoms": 1.53, "density_g_per_cm3": 9.81, "volume_Å3_per_atom": 20.25, "magnetic_order": "none", "formation_energy_with_spin_orbit_eV_per_atom": -0.328, "band_gap_with_spin_orbit_eV": 0.0, "states_at_fermi_level_with_spin_orbit_per_eV_per_atom": 0.62, "dimensions_of_bonding": 3, "is_polar": false, "nearest_neighbours_Å": {"Ni–Bi": 2.7, "Zr–Ni": 2.7}, "neighbours": {"Zr": "4 Ni at 2.70 Å and 6 Bi at 3.12 Å", "Ni": "4 Zr at 2.70 Å and 4 Bi at 2.70 Å", "Bi": "4 Ni at 2.70 Å and 6 Zr at 3.12 Å"}, "lowest_mixture_of_other_formulas": [{"formula": "Zr3Ni4Bi4", "space_group": "I-42m", "share_of_atoms": 0.715, "formation_energy_eV_per_atom": -0.445, "structure_is_from": "OQMD"}, {"formula": "Zr5NiBi3", "space_group": "P6_3/mcm", "share_of_atoms": 0.22, "formation_energy_eV_per_atom": -0.507, "structure_is_by_analogy": true}, {"formula": "ZrNi3", "space_group": "P6_3/mmc", "share_of_atoms": 0.065, "formation_energy_eV_per_atom": -0.441, "structure_is_from": "the Materials Project"}], "energy_above_that_mixture_meV_per_atom": 88}, "notes_on_the_results": {"notes": ["Another structure of this formula, one from Alexandria in space group Pmma, lies 43 meV per atom below the crystal. That structure has a formation energy of −0.414 eV per atom and 22.6 Å³ per atom, and is listed with 6 atoms in its primitive cell. On its own mesh of k-points, that structure's gap is zero in r²SCAN.", "The relaxed crystal is itself among the listed phases, one from the Materials Project, and the Materials Project or the COD lists a sample in its space group.", "No lower state came from starting with parallel or opposed spins."]}, "run_times": {"relaxation_and_ground_state": ["r²SCAN single point, 7 runs: from 5 s (3 atoms, 8×8×8 k-mesh, light settings) to 14 s (6 atoms, 256 k-points, spin-polarised, light settings) on 4 vCPUs, summing to 57 s.", "r²SCAN relaxation, 2 runs (3 atoms, 4 steps): 8 s (9×9×9 k-mesh) and 14 s (15×15×15 k-mesh) on 4 vCPUs (AMD EPYC).", "r²SCAN single point with band energies (3 atoms, 9×9×9 k-mesh, bands at 132 k-points): 9 s on 4 vCPUs (AMD EPYC).", "r²SCAN single point with density of states (3 atoms, 13×13×13 k-mesh): 9 s on 4 vCPUs (AMD EPYC).", "r²SCAN+SOC single point with density of states (3 atoms, 13×13×13 k-mesh): 7 s on 16 vCPUs (AMD EPYC).", "Together these used 8.3 vCPU-minutes."]}}